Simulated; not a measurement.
{"formula": "CsRb2BAs2", "space_group": "C2/c", "property": "electric field gradients and quadrupole couplings", "method": {"name": "r²SCAN+rVV10", "program": "dft", "known_error": "In our tests on 74 crystals, 83 quadrupole couplings of various elements lay typically 10% from the measured ones, and within 25% four times in five, though small ones can be far off."}, "notes": ["The gradients are for atoms at rest. Vzz is the tensor's principal value of largest size. A coupling is the size of eQVzz/h, for the isotope's tabulated quadrupole moment Q (Stone, IAEA, INDC(NDS)-0833, 2021).", "The remaining notes are on the crystal's structure and ground state.", "The gap in r²SCAN+rVV10 is typically 20 to 30% too narrow, by our tests."], "caution": "Some of these results are doubtful; see the notes after them.", "structure": {"cell": {"a": 9.987, "b": 9.265, "c": 9.821, "beta": 110.89}, "sites": [["Cs", "4e", 0, 0.1579, 0.25], ["Rb", "8f", 0.2094, 0.4477, 0.9832], ["B", "4e", 0, 0.7771, 0.25], ["As", "8f", 0.1234, 0.225, 0.6452]], "relaxed_in": "r²SCAN+rVV10", "starting_structure": "a calculated one, made by putting other elements into a structure from the Materials Project or the Crystallography Open Database and relaxing it with the learned potential PET-OMat"}, "values": {"sites": {"Cs": {"Vzz_1e21_V_per_m2": -5.09, "asymmetry": 0.95, "isotope": "133Cs", "quadrupole_coupling_size_MHz": 0.422, "highest_NQR_line_MHz": 0.082}, "Rb": {"Vzz_1e21_V_per_m2": 2.98, "asymmetry": 0.29, "isotope": "87Rb", "quadrupole_coupling_size_MHz": 9.63, "highest_NQR_line_MHz": 4.88}, "B": {"Vzz_1e21_V_per_m2": -2.57, "asymmetry": 0.03, "isotope": "11B", "quadrupole_coupling_size_MHz": 2.52, "highest_NQR_line_MHz": 1.26}, "As": {"Vzz_1e21_V_per_m2": -2.62, "asymmetry": 0.17, "Vzz_axis": "towards a neighbouring B", "isotope": "75As", "quadrupole_coupling_size_MHz": 19.7, "highest_NQR_line_MHz": 9.91}}}, "ground_state": {"method": "r²SCAN+rVV10", "program": "dft", "energy_above_hull_meV_per_atom": 1, "magnetic_order": "none"}, "notes_on_the_results": {"notes": ["By Löwdin's projections, As's p orbital along the axis of Vzz holds 1.19 electrons, and the two across it 1.39 each on average. These counts move charge from anions to cations, so they compare only between sites with like neighbours, and to about 0.03 electron. In our tests such counts followed large changes of a gradient, but not always those of about 10%.", "Where the asymmetry is near 1, Vzz's sign and axis say little."]}, "run_times": {"this_property": ["r²SCAN+rVV10 single point with electric field gradients (12 atoms, 96 k-points): 21 s on 16 vCPUs (Intel Xeon).", "r²SCAN+rVV10 single point (12 atoms, 96 k-points): 16 s on 16 vCPUs (Intel Xeon).", "Together these used 9.9 vCPU-minutes."]}}